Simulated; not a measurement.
{"formula": "LaMg2Pd2Ga2", "space_group": "R-3m", "property": "orbital make-up of the electronic states", "method": {"name": "r²SCAN, with Löwdin's projections of the states", "program": "our DFT code", "known_error": "In our tests on 61 crystals, our DFT code and VASP agreed within 0.05 eV on a centre and 1 point on a share nine times in ten, but another choice of orbitals often changes a share by 10 to 60% of itself, and typically moves a centre by 0.1 eV, or by 0.3 for an early metal's d and 0.7 for a metal's p."}, "notes": ["Our DFT code projects the states on free atoms' orbitals, made orthogonal by Löwdin's method, and our own script averages over energy, so counts and shares are approximate.", "A shell's centre is the mean energy of the middle 80% of its filled states, over all its element's atoms, and its marks are the means around their 10% and 90% points. Its count includes its share of the bonds, so a formally empty shell has one too.", "Energies are from the Fermi level, and states are counted down to −12 eV, or −17 for La 5d, Ga 4s and Ga 4p. A shell may have gaps between its marks, so its centre is a mean and needn't be a level. Weight in a distant band can pull a mark far out, and the centre too.", "Densities of states are of both spins, and are converged to about 5%, except beside narrow peaks and in dips. Those at the Fermi level are averaged over about 0.1 eV, so beside a steep edge they take in its tail.", "The rest of the states lies in shells that aren't named, such as most elements' outer s, or in no orbital, as between the atoms. Most metals' empty p shells aren't projected on, so their neighbours' counts and shares take in part of that weight.", "The d shell of La is wide enough to take in part of the neighbours' states, so its weight in the filled states and at the Fermi level can be too high.", "The f shell of La is empty in the free atom, so its count is mixed in from other states, and its weight in the filled states and at the Fermi level depends much on the projection."], "values": {"filled_shells": {"La 5d": {"electrons_per_atom": 2.1, "centre_eV": -2.19, "lower_mark_eV": -6.2, "upper_mark_eV": -0.2}, "La 4f": {"electrons_per_atom": 0.2, "centre_eV": -1.55, "lower_mark_eV": -4.3, "upper_mark_eV": -0.1}, "Pd 4d": {"electrons_per_atom": 9.4, "centre_eV": -3.43, "lower_mark_eV": -4.4, "upper_mark_eV": -2.4}, "Ga 4s": {"electrons_per_atom": 1.3, "centre_eV": -6.44, "lower_mark_eV": -7.8, "upper_mark_eV": -2.0}, "Ga 4p": {"electrons_per_atom": 2.6, "centre_eV": -2.33, "lower_mark_eV": -4.8, "upper_mark_eV": -0.3}}, "states_at_the_fermi_level_per_eV_per_atom": 0.5, "mean_states_per_eV_per_atom_in_ranges_from_the_fermi_level": {"−1.5 to 0 eV": 0.48, "−0.3 to 0 eV": 0.54, "0 to 0.3 eV": 0.58, "0 to 1.5 eV": 0.46}, "shares_at_the_fermi_level_percent": {"Ga 4p": 42, "La 5d": 27, "Pd 4d": 10, "La 4f": 3, "Ga 4s": 2, "the rest": 16}, "states_at_the_fermi_level_per_eV_per_atom_of_its_element": {"La 5d": 0.93, "La 4f": 0.12, "Pd 4d": 0.18, "Ga 4s": 0.031, "Ga 4p": 0.73}}, "structure": {"cell": {"a": 4.449, "c": 24.732}, "sites": [["La", "3a", 0, 0, 0], ["Mg", "6c", 0, 0, 0.1358], ["Pd", "6c", 0, 0, 0.2462], ["Ga", "6c", 0, 0, 0.4172]], "relaxed_in": "r²SCAN", "starting_structure": "a calculated one from the Alexandria database"}, "ground_state": {"method": "r²SCAN", "program": "our DFT code", "energy_above_hull_meV_per_atom": 96, "magnetic_order": "none"}, "notes_on_the_results": {"notes": ["Within 1.5 eV of the Fermi level the density of states, per eV and atom and averaged over about 0.1 eV, is highest (0.74) at +0.40 eV. It stays above half of that from −1.53 to +0.93 eV, which reaches beyond those 1.5 eV. Within 1.5 eV of the Fermi level it is lowest (0.20) at +1.20 eV."]}, "run_times": {"this_property": ["Our DFT code, r²SCAN single point with density of states (7 atoms, 9×9×9 k-mesh, 17×17×17 k-mesh for the density of states): 27 s on 16 vCPUs (AMD EPYC)."]}}